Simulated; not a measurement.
{"formula": "Cu6Zn3Sn3Se4S8", "space_group": "Cm", "property": "self-trapping of a carrier as a small polaron", "of": {"carrier": "hole"}, "method": {"name": "r²SCAN supercell at one k-point, searched from several distortions in PBEsol, with the carrier's self-interaction avoided by taking its energy from an orbital of the distorted, neutral cell and its forces from a run with a twentieth of it", "program": "VASP 6.6.1, with our DFT code for the permittivities", "known_error": "In 34 cases in oxides and halides, of which only three were free holes, it agreed with measurement on whether a carrier traps itself."}, "notes": ["Only a few of the crystal's bonds and sites were distorted, so a trap elsewhere isn't ruled out.", "The values leave out spin–orbit coupling.", "The remaining notes are on the crystal's structure and ground state.", "r²SCAN puts Cu's and Ag's filled d levels too high, so such a compound's gap is typically 0.6 to 1.1 eV too narrow, and can close."], "caution": "The crystal's structure or ground state is in some doubt; see the notes after the results.", "structure": {"cell": {"a": 7.799, "b": 7.742, "c": 17.033, "beta": 103.3}, "sites": [["Cu", "4b", 0, 0.2345, 0], ["Cu", "4b", 0.1628, 0.2498, 0.3289], ["Cu", "4b", 0.3354, 0.2361, 0.6698], ["Zn", "2a", 0.1785, 0, 0.8422], ["Zn", "2a", 0.507, 0, 0.5133], ["Zn", "2a", 0.8412, 0, 0.1723], ["Sn", "2a", 0.0023, 0, 0.5086], ["Sn", "2a", 0.3323, 0, 0.1702], ["Sn", "2a", 0.6662, 0, 0.8401], ["Se", "2a", 0.2189, 0, 0.4168], ["Se", "2a", 0.5495, 0, 0.0791], ["Se", "2a", 0.695, 0, 0.4161], ["Se", "2a", 0.8852, 0, 0.7499], ["S", "2a", 0.0335, 0, 0.084], ["S", "2a", 0.3686, 0, 0.7529], ["S", "4b", 0.0493, 0.2551, 0.5973], ["S", "4b", 0.2141, 0.2437, 0.9275], ["S", "4b", 0.3772, 0.2565, 0.2578]], "relaxed_in": "r²SCAN", "starting_structure": "a calculated one from the Materials Project"}, "values": {"trapping_energy_eV": 0.0}, "ground_state": {"method": "r²SCAN", "program": "our DFT code", "energy_above_hull_meV_per_atom": 18, "magnetic_order": "none"}, "notes_on_the_results": {"notes": ["The supercell has 96 atoms, and its images lie 11.0 Å apart. In that cell, at one mean-value k-point, away from Γ, VASP relaxed eight starting distortions with PBEsol, in which none bound the hole, and then the likeliest of them with r²SCAN. In r²SCAN, at that k-point, the undistorted cell's highest filled orbital is 65% on Cu, 24% on S and 8% on Se, counting only what lies within spheres about the atoms.", "No self-trapped hole was found. From the likeliest starting structure it spread too far to count as localised in both functionals, even when the forces that it exerts on the atoms were artificially increased. So the trapping energy is given as 0. A large polaron, wider than the cell, isn't ruled out.", "A starting distortion around a single atom was calculated for Cu, S and Se, and for no other element. A lower state may have been missed, since the starting structures covered two of the three sites of Cu, one of the five sites of S and one of the four sites of Se.", "The remaining notes are on the crystal's structure and ground state.", "The ground state's band edges weren't searched for again with spin–orbit coupling, so its gap with that may be too wide."]}, "run_times": {"this_property": ["Our DFT code, r²SCAN single point (24 atoms, 24 k-points): 33 s on 4 vCPUs (AMD EPYC).", "Our DFT code, r²SCAN DFPT permittivity and Born charges with their ground state (24 atoms, 18 k-points): 13 min on 16 vCPUs (AMD EPYC).", "Our DFT code, r²SCAN DFPT Γ-point phonons with their ground state (24 atoms, 18 k-points): 2.9 h on 16 vCPUs (AMD EPYC)."]}}